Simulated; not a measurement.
{"formula": "TaVS4", "space_group": "P2/m", "property": "relaxed structure and formation energy", "method": {"name": "r²SCAN+rVV10", "program": "dft", "known_error": "On layered crystals in our tests, it missed measured formation enthalpies by 0.08 eV per atom and volumes by 1.9% on average. Its competing phases and elements may have used one too. Put on one zero, their energies agreed within 0.13 meV per atom in nine of ten, but about one magnetic run in fifty ended in another state."}, "notes": ["A learned potential took the relaxation's first steps, and DFT finished it. No distortion of lower symmetry was looked for, except any that an order of spins or orbitals brings, so the crystal may be unstable against one.", "The values with spin–orbit coupling rest on a further run, with no atom moved and the spins started along c. All the others leave it out.", "The hull is built from a list of measured and predicted phases of these elements, in the same method. Most of those were relaxed by a learned potential and then loosely by DFT, which in a few left the potential's cell as it was.", "In our tests the cohesive energies of 22 transition metals missed by 0.4 eV per atom on average, and a compound carries its elements' errors in proportion.", "The states at the Fermi level are averaged over about 0.1 eV.", "A label such as S1 counts that element's sites, in the structure's order.", "The formation energy is relative to bcc Ta, bcc V and orthorhombic S₈.", "Without a U, r²SCAN+rVV10 can turn an insulating sulfide or selenide with moments into a metal, as r²SCAN did GaV₄S₈ in our tests, though most such metals had no gap in HSE06 either.", "r²SCAN+rVV10 can give a metal moments that are too large, or that the real one lacks, and can choose the wrong order."], "structure": {"cell": {"a": 5.834, "b": 3.364, "c": 6.311, "beta": 108.61}, "sites": [["Ta", "1a", 0, 0, 0], ["V", "1e", 0.5, 0.5, 0], ["S", "2m", 0.2563, 0, 0.7606], ["S", "2n", 0.2532, 0.5, 0.2467]], "relaxed_in": "r²SCAN+rVV10", "before_relaxation": {"source": "a calculated one from the Alexandria database", "space_group": "P2/m", "cell": {"a": 5.778, "b": 3.333, "c": 6.881, "beta": 106.02}, "sites": [["Ta", "1a", 0, 0, 0], ["V", "1e", 0.5, 0.5, 0], ["S", "2m", 0.2685, 0, 0.7797], ["S", "2n", 0.2487, 0.5, 0.2277]]}}, "values": {"formation_energy_eV_per_atom": -1.147, "energy_above_hull_meV_per_atom": 13, "cohesive_energy_eV_per_atom": 5.41, "band_gap_eV": 0.0, "states_at_fermi_level_per_eV_per_atom": 0.3, "unenhanced_sommerfeld_coefficient_mJ_per_K2_per_mol_of_atoms": 0.7, "density_g_per_cm3": 5.1, "volume_Å3_per_atom": 19.56, "magnetic_order": "antiferromagnetic", "kind_of_order_is_decided_in_this_method": true, "net_moment_μB_per_formula_unit": 0.0, "formation_energy_with_spin_orbit_eV_per_atom": -1.145, "band_gap_with_spin_orbit_eV": 0.0, "states_at_fermi_level_with_spin_orbit_per_eV_per_atom": 0.3, "dimensions_of_bonding": 2, "is_polar": false, "nearest_neighbours_Å": {"V–S": 2.4, "Ta–S": 2.44}, "neighbours": {"Ta": "6 S at 2.44 Å [TaS₆ octahedron]", "V": "6 S (4 at 2.40 and 2 at 2.43 Å) [VS₆ octahedron]", "S1": "2 V at 2.40 Å and 1 Ta at 2.44 Å", "S2": "1 V at 2.43 Å and 2 Ta at 2.44 Å"}, "shortest_distances_of_other_pairs_Å": {"Ta–Ta": 3.36, "V–V": 3.36, "Ta–V": 3.37}, "lowest_mixture_of_other_formulas": [{"formula": "Ta2VS6", "space_group": "C2/m", "share_of_atoms": 0.562, "formation_energy_eV_per_atom": -1.189, "structure_is_from": "Alexandria"}, {"formula": "V5S8", "space_group": "C2/m", "share_of_atoms": 0.271, "formation_energy_eV_per_atom": -1.218, "structure_is_from": "the Materials Project"}, {"formula": "TaS3", "space_group": "P2_1/m", "share_of_atoms": 0.167, "formation_energy_eV_per_atom": -0.964, "structure_is_from": "the Materials Project"}], "energy_above_that_mixture_meV_per_atom": 13}, "notes_on_the_results": {"notes": ["Through its 6 S, Ta shares edges with 2 Ta and 4 V. Through its 6 S, V shares edges with 4 Ta and 2 V.", "The strongest bonds, judged by their lengths, form layers, and the shortest contact between those is S–S at 3.56 Å.", "Another structure of this formula, one from our own calculations in space group Pmn2_1, lies 8 meV per atom below the crystal. That structure has a formation energy of −1.155 eV per atom and 19.8 Å³ per atom, and is listed with 24 atoms in its primitive cell. On its own mesh of k-points, that structure's gap is zero in r²SCAN+rVV10 (a full calculation may find another magnetic order, and a gap that differs by about 1 eV).", "It has no gap, as the valence and conduction bands overlap, by at least 0.41 eV.", "With spin–orbit coupling it has no gap, as the valence and conduction bands overlap by at least 0.37 eV. Without it there is none, as they overlap by at least 0.41 eV. The two overlaps come from different k-points, so a change in them needn't all be the coupling's."]}, "run_times": {"relaxation_and_ground_state": ["The learned potential PET-OMat, first guess at the structure, which DFT may not use (6 atoms): 9 s on 4 vCPUs (AMD EPYC).", "r²SCAN+rVV10 single point, 2 runs (6 atoms): 9 s (72 k-points, spin-polarised) and 13 s (384 k-points, light settings) on 4 vCPUs (AMD EPYC).", "r²SCAN+rVV10 single point, 20 runs (spin-polarised, light settings): from 7 s (6 atoms, 320 k-points) to 42 s (24 atoms, 108 k-points) on 16 vCPUs (AMD EPYC), summing to 4.5 min.", "r²SCAN+rVV10 relaxation, 8 runs (spin-polarised): from 21 s (6 atoms, 288 k-points, 9 steps) to 79 s (24 atoms, 84 k-points, 8 steps) on 16 vCPUs (AMD EPYC), summing to 5.9 min.", "r²SCAN+rVV10 single point with band energies, 2 runs (12 atoms, 432 k-points, spin-polarised): 37 s (bands at 31 k-points) and 45 s (bands at 270 k-points) on 16 vCPUs (AMD EPYC).", "r²SCAN+rVV10 single point with density of states (12 atoms, 84 k-points, 672-point k-mesh for the density of states, spin-polarised): 18 s on 16 vCPUs (AMD EPYC).", "r²SCAN+rVV10+SOC single point with density of states (12 atoms, 84 k-points, 672-point k-mesh for the density of states): 3.6 min on 16 vCPUs (AMD EPYC).", "r²SCAN+rVV10+SOC single point with band energies (12 atoms, 84 k-points, bands at 14 k-points): 1.9 min on 16 vCPUs (AMD EPYC).", "Together these used 4.7 vCPU-hours."]}}